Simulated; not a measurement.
{"formula": "Fe6AlSi", "space_group": "Cmmm", "property": "magnetic ground state among collinear orders", "method": {"name": "r²SCAN", "program": "dft", "known_error": "On metals of V to Ni other than oxides and halides in our tests, it told rightly whether a magnet has a net moment or is an antiferromagnet in 82 of 96, made strong magnets' net moments 14% too large on average, and gave moments to 13 of 22 that have no magnetic order. Its competing phases and elements may have used any of our builds. Put on one zero, their energies agreed within 0.13 meV per atom in nine of ten, but about one magnetic run in fifty ended in another state."}, "notes": ["The moments are spins alone, and a site's is that within a sphere whose radius is about 0.4 of its atom's shortest bond.", "A label such as Fe1 counts that element's sites, in the structure's order.", "The polarisation is averaged over about 0.1 eV.", "Moments that are too large can reverse the polarisation's sign, as they do in iron.", "r²SCAN puts the magnetic metals Cr, Fe and Co too low in energy beside many of their compounds, so one that has been made can seem unstable, most of all where that element is among its competing phases.", "In our tests r²SCAN made most magnetic metals' net moments too large, a few by over half. A weak moment can be several times too large, and even a large one may not be real."], "caution": "Some of these results are doubtful; see the notes after them.", "values": {"magnetic_order": "ferromagnetic", "kind_of_order_is_decided_in_this_method": true, "net_moment_μB_per_formula_unit": 14.58, "magnetisation_T": 1.8, "site_moments_μB": {"Fe1": 2.59, "Fe2": 2.57, "Fe3": 2.59, "Fe4": 2.61, "Fe5": 2.59, "Fe6": 2.59, "Fe7": 2.59, "Al1": -0.17, "Al2": -0.18, "Si1": -0.17, "Si2": -0.17}, "spin_polarisation_at_fermi_level_percent": 18, "list_of_orders": [{"order": "parallel spins", "energy_meV_per_magnetic_atom": 0}, {"order": "spins opposed in none of the Fe7–Fe7 pairs at 2.53 Å, all of the Fe3–Fe7 pairs at 2.54 Å, none of the Fe2–Fe6 pairs at 2.55 Å, none of the Fe4–Fe7 pairs at 2.56 Å and none of the Fe1–Fe6 pairs at 2.58 Å", "energy_meV_per_magnetic_atom": 34}, {"order": "spins opposed in none of the Fe7–Fe7 pairs at 2.53 Å, none of the Fe3–Fe7 pairs at 2.54 Å, none of the Fe2–Fe6 pairs at 2.55 Å, all of the Fe4–Fe7 pairs at 2.56 Å and none of the Fe1–Fe6 pairs at 2.58 Å", "energy_meV_per_magnetic_atom": 41}, {"order": "spins opposed in all of the Fe7–Fe7 pairs at 2.53 Å, half of the Fe3–Fe7 pairs at 2.54 Å, half of the Fe2–Fe6 pairs at 2.55 Å, half of the Fe4–Fe7 pairs at 2.56 Å and half of the Fe1–Fe6 pairs at 2.58 Å", "energy_meV_per_magnetic_atom": 294}]}, "measured": ["Measured on Fe3Al0.5Si0.5 (alloy): saturation moment per atom 1.38 μB (10 K, spontaneous magnetisation, vibrating sample magnetometer).", "Measured on Fe3Al0.5Si0.5 (alloy, Fm-3m): saturation moment per atom 1.18 μB (spontaneous magnetisation at 300 K, vibrating sample magnetometer)."], "structure": {"cell": {"a": 7.231, "b": 10.235, "c": 10.226}, "sites": [["Fe", "2a", 0, 0, 0], ["Fe", "2b", 0.5, 0, 0], ["Fe", "2c", 0.5, 0, 0.5], ["Fe", "2d", 0, 0, 0.5], ["Fe", "8n", 0, 0.2502, 0.2531], ["Fe", "16r", 0.2467, 0.3753, 0.1266], ["Fe", "16r", 0.2473, 0.3748, 0.3765], ["Al", "4i", 0, 0.2471, 0], ["Al", "4k", 0, 0, 0.2495], ["Si", "4j", 0, 0.2469, 0.5], ["Si", "4l", 0, 0.5, 0.2497]], "relaxed_in": "r²SCAN", "starting_structure": "a calculated one from the Alexandria database"}, "ground_state": {"method": "r²SCAN", "program": "dft", "energy_above_hull_meV_per_atom": 11}, "notes_on_the_results": {"notes": ["By their coarse meshes of k-points, the list's energies can be several meV off.", "This is the lowest state found from 44 collinear starts. The list's distances and energies, per Fe, are from rougher runs with fewer k-points, on the structure relaxed from parallel spins. With the two compared states relaxed and with the full k-points, the best other state lies 31 meV per Fe higher. The list leaves out further states, from +41 up."]}}